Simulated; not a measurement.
{"pair": "Zr–Nb", "atomic_numbers": [40, 41], "series": ["Short-range repulsion between Zr and another atom", "Short-range repulsion between Nb and another atom"], "about": "The energy of two neutral atoms as they're pushed together, over that of the separate atoms in the same method. It sets how an ion scatters and slows in plasma etching, sputtering and implantation. Each value is that of the lowest electronic state found with the nuclei at rest. A real collision can be too fast to stay in that state, and can eject electrons, and in a solid the neighbours change the last few eV.", "method": "All-electron calculations in PySCF, spin-unrestricted, with scalar relativity (spin-free X2C), Gaussian nuclei, density fitting and no spin–orbit coupling. The basis is Dyall's uncontracted all-electron triple-zeta one, to which we added even-tempered diffuse functions, and d and f functions in its gaps. It has no counterpoise correction. Of the functionals, r²SCAN is the main one, and only ωB97M-V has a term for dispersion.", "search": "At each distance r²SCAN searched the spins and the numbers of filled σ, π, δ and φ orbitals, in the like double-zeta basis, with real orbitals and the symmetry C2v. It moved one electron at a time, tried the neighbouring distances' configurations and orbitals, and tried opposite spins on the two atoms. The other methods ranked up to twelve of its configurations within 2 eV of its lowest, in that basis. Its own lowest few and each of theirs were then run in the triple-zeta basis, where each method gives its lowest. They all start from r²SCAN's orbitals, so they can miss a state that it puts higher or lacks, as where Hartree–Fock would part the two spins further, or slide into another of the same symmetry. No solution's stability was tested, so one may be a saddle point, and too high. For each free atom, up to eight within 2 eV were run in every method. A d-block atom was also run from every high-spin filling of its s and d orbitals, and of their hybrids. Under about 100 eV, Hartree–Fock then made a like search of its own for the pair, and gives the lower of its two results. MP2 and CCSD(T) weren't run on that search's states.", "correlated_methods": "CCSD(T) is unrestricted MP2 in the triple-zeta basis, plus the difference between CCSD(T) and MP2 in the double-zeta one, without its highest empty orbitals. For the pair it's the lowest over the configurations that are lowest in r²SCAN, ωB97M-V or MP2. A run with an amplitude over 0.6 has broken down, and isn't counted, for the pair or for an atom. CCSD(T) also needs the same Hartree–Fock determinant in both bases. So under 100 eV it isn't given where a jump in the difference between their MP2 correlation energies suggests otherwise, as at about 0.2% of points. MP2 and CCSD(T) correlate the outer 25 of the 81 electrons, and are given only at distances where a gap still lies between those and the rest. In MP2 tests of four heavy pairs that freeze shallow shells, that raised the repulsion by up to 4% at 20 to 110 eV, and by up to 16% at a few eV.", "formulas": "ZBL, Kr–C and Molière aren't calculations of this pair. They're the general screened Coulomb formulas that simulators of sputtering and implantation use, with the last two on Firsov's screening length, as in SDTrimSP's manual (Mutzke et al., report IPP 2019-02).", "numerical_checks": "A sample of 89 pairs was searched again, about twice as widely. Atoms with open d shells are the hardest to search, and there is one such atom in 39 of those pairs, and two in 14. Of the sample's 1845 distances, the second search was over 0.05 eV lower at 5 (at worst by 0.08 eV, for Mg–La at 2.2 Å, or 4% of its energy of 2.11 eV), and the first at 4 (at worst by 0.12 eV, for Br–Zr at 2 Å, or 7.1% of its energy of -1.67 eV). At 24 test geometries of 12 pairs, a much finer grid, exact integrals on the same density, and dropping fewer nearly dependent functions each moved r²SCAN's repulsion by at most 0.004 eV, and at most 0.7%.", "lab_check": "This sort of pair hasn't been checked against measurements, which we have only for pairs of noble gases. Pairs of noble gases missed our check against 26 curves of 14 pairs, which were fitted to the scattering of fast beams between 1954 and 1974, and mostly come from one review (Leonas, Sov. Phys. Usp. 15, 266 (1973)). At the middles of those curves, from 0.4 to 78 eV, r²SCAN's closest approach is off by a mean 5.4% (the mark was 5%, the signed mean is +3.7% and the worst 13%), CCSD(T)'s by 5.4% and the ZBL formula's by 9.7%. In its changes between pairs, of a mean 0.61 Å, r²SCAN is off by 21% (the mark was a third), with the right sign in 219 of the 222 over 0.1 Å.", "doubts": ["CCSD(T) puts the free Zr atom's configuration that is lowest in r²SCAN 0.7 eV over another. So the two methods' curves end in unlike atoms, and r²SCAN's last few eV are less sure, as are the formulas' errors against them.", "Some of these results are doubtful; see the notes after them."], "free_atoms_in_r²SCAN": {"Zr": {"spin": 4, "highest_filled_level_eV": -3.19, "spin_in_other_methods": {"LDA": 2, "ωB97M-V": 2, "Hartree–Fock": 2, "MP2": 2, "CCSD(T)": 2}}, "Nb": {"spin": 5, "highest_filled_level_eV": -3.62}}, "energies_eV": [{"distance_Å": 0.3, "r²SCAN": 9995.0, "LDA": 9968.7, "PBE0": 9988.5, "ωB97M-V": 9994.2, "Hartree–Fock": 10010.4, "MP2": 10004.9, "ZBL": 10173.3, "Kr–C": 9767.8, "Molière": 10324.8}, {"distance_Å": 0.35, "r²SCAN": 6728.0, "LDA": 6707.0, "PBE0": 6723.1, "ωB97M-V": 6727.9, "Hartree–Fock": 6740.1, "ZBL": 6824.7, "Kr–C": 6552.6, "Molière": 7239.9}, {"distance_Å": 0.4, "r²SCAN": 4781.9, "LDA": 4764.1, "PBE0": 4778.5, "ωB97M-V": 4782.2, "Hartree–Fock": 4796.5, "ZBL": 4738.1, "Kr–C": 4537.9, "Molière": 5236.5}, {"distance_Å": 0.45, "r²SCAN": 3394.5, "LDA": 3380.6, "PBE0": 3391.6, "ωB97M-V": 3394.0, "Hartree–Fock": 3403.7, "ZBL": 3381.0, "Kr–C": 3224.4, "Molière": 3872.1}, {"distance_Å": 0.5, "r²SCAN": 2424.8, "LDA": 2413.3, "PBE0": 2422.5, "ωB97M-V": 2424.4, "Hartree–Fock": 2432.1, "MP2": 2425.5, "CCSD(T)": 2427.1, "ZBL": 2467.1, "Kr–C": 2340.5, "Molière": 2910.2}, {"distance_Å": 0.6, "r²SCAN": 1341.7, "LDA": 1333.0, "PBE0": 1340.5, "ωB97M-V": 1341.7, "Hartree–Fock": 1348.9, "MP2": 1342.0, "CCSD(T)": 1343.7, "ZBL": 1384.1, "Kr–C": 1298.0, "Molière": 1701.4}, {"distance_Å": 0.7, "r²SCAN": 804.8, "LDA": 797.7, "PBE0": 803.9, "ωB97M-V": 804.9, "Hartree–Fock": 812.3, "MP2": 805.0, "CCSD(T)": 807.0, "ZBL": 818.4, "Kr–C": 758.8, "Molière": 1026.7}, {"distance_Å": 0.8, "r²SCAN": 498.1, "LDA": 491.9, "PBE0": 497.3, "ωB97M-V": 498.2, "Hartree–Fock": 505.8, "MP2": 498.2, "CCSD(T)": 500.3, "ZBL": 503.1, "Kr–C": 461.1, "Molière": 633.2}, {"distance_Å": 0.9, "r²SCAN": 308.0, "LDA": 302.6, "PBE0": 307.2, "ωB97M-V": 308.0, "Hartree–Fock": 315.5, "MP2": 307.4, "CCSD(T)": 309.7, "ZBL": 318.9, "Kr–C": 288.4, "Molière": 396.9}, {"distance_Å": 1.0, "r²SCAN": 190.5, "LDA": 185.9, "PBE0": 189.8, "ωB97M-V": 190.5, "Hartree–Fock": 197.7, "MP2": 189.3, "CCSD(T)": 191.7, "ZBL": 207.3, "Kr–C": 184.4, "Molière": 251.9}, {"distance_Å": 1.1, "r²SCAN": 117.3, "LDA": 113.2, "PBE0": 116.7, "ωB97M-V": 117.3, "Hartree–Fock": 124.2, "MP2": 115.8, "CCSD(T)": 118.2, "ZBL": 137.7, "Kr–C": 119.8, "Molière": 161.5}, {"distance_Å": 1.2, "r²SCAN": 72.02, "LDA": 68.36, "PBE0": 71.43, "ωB97M-V": 71.87, "Hartree–Fock": 78.39, "MP2": 70.37, "CCSD(T)": 72.62, "ZBL": 93.26, "Kr–C": 78.78, "Molière": 104.5}, {"distance_Å": 1.3, "r²SCAN": 43.18, "LDA": 39.75, "PBE0": 42.62, "ωB97M-V": 43.04, "Hartree–Fock": 49.44, "MP2": 41.17, "CCSD(T)": 43.52, "ZBL": 64.29, "Kr–C": 52.33, "Molière": 68.01}, {"distance_Å": 1.4, "r²SCAN": 24.91, "LDA": 21.61, "PBE0": 24.37, "ωB97M-V": 24.77, "Hartree–Fock": 31.08, "MP2": 22.52, "CCSD(T)": 25.0, "ZBL": 45.04, "Kr–C": 35.03, "Molière": 44.54}, {"distance_Å": 1.5, "r²SCAN": 13.34, "LDA": 10.14, "PBE0": 12.84, "ωB97M-V": 13.22, "Hartree–Fock": 19.45, "MP2": 10.61, "CCSD(T)": 13.2, "ZBL": 32.02, "Kr–C": 23.6, "Molière": 29.32}, {"distance_Å": 1.6, "r²SCAN": 6.163, "LDA": 3.064, "PBE0": 5.73, "ωB97M-V": 6.087, "Hartree–Fock": 11.82, "MP2": 3.14, "CCSD(T)": 5.82, "ZBL": 23.07, "Kr–C": 15.99, "Molière": 19.39}, {"distance_Å": 1.8, "r²SCAN": -0.857, "LDA": -3.667, "PBE0": -1.116, "ωB97M-V": -0.636, "Hartree–Fock": 4.462, "MP2": -3.677, "CCSD(T)": -1.228, "ZBL": 12.41, "Kr–C": 7.428, "Molière": 8.575}, {"distance_Å": 2.0, "r²SCAN": -2.821, "LDA": -5.596, "PBE0": -3.026, "ωB97M-V": -2.496, "Hartree–Fock": 2.026, "MP2": -4.875, "CCSD(T)": -3.255, "ZBL": 6.943, "Kr–C": 3.498, "Molière": 3.84}], "closest_approach": {"about": "The turning point of a head-on collision with that energy in the centre-of-mass frame, by interpolating each method's energies.", "values": [{"energy_eV": 1, "distance_Å": {"r²SCAN": 1.719, "LDA": 1.642, "PBE0": 1.709, "ωB97M-V": 1.723, "MP2": 1.641, "CCSD(T)": 1.708, "ZBL": 2.743, "Kr–C": 2.339, "Molière": 2.34}, "formulas'_errors_in_%_of_r²SCAN's_distance": {"ZBL": 59.6, "Kr–C": 36.1, "Molière": 36.2}, "of_the_methods_but_Hartree–Fock": {"spread_in_%_of_r²SCAN's_distance": 4.8, "against_ZBL": "all stop the atoms closer together"}}, {"energy_eV": 3, "distance_Å": {"r²SCAN": 1.664, "LDA": 1.601, "PBE0": 1.656, "ωB97M-V": 1.665, "Hartree–Fock": 1.896, "MP2": 1.603, "CCSD(T)": 1.656, "ZBL": 2.309, "Kr–C": 2.041, "Molière": 2.062}, "formulas'_errors_in_%_of_r²SCAN's_distance": {"ZBL": 38.8, "Kr–C": 22.7, "Molière": 23.9}, "of_the_methods_but_Hartree–Fock": {"spread_in_%_of_r²SCAN's_distance": 3.8, "against_ZBL": "all stop the atoms closer together"}}, {"energy_eV": 10, "distance_Å": {"r²SCAN": 1.541, "LDA": 1.502, "PBE0": 1.534, "ωB97M-V": 1.539, "Hartree–Fock": 1.633, "MP2": 1.507, "CCSD(T)": 1.537, "ZBL": 1.873, "Kr–C": 1.722, "Molière": 1.762}, "formulas'_errors_in_%_of_r²SCAN's_distance": {"ZBL": 21.6, "Kr–C": 11.8, "Molière": 14.4}, "of_the_methods_but_Hartree–Fock": {"spread_in_%_of_r²SCAN's_distance": 2.5, "against_ZBL": "all stop the atoms closer together"}}, {"energy_eV": 30, "distance_Å": {"r²SCAN": 1.367, "LDA": 1.348, "PBE0": 1.364, "ωB97M-V": 1.366, "Hartree–Fock": 1.408, "MP2": 1.354, "CCSD(T)": 1.368, "ZBL": 1.52, "Kr–C": 1.439, "Molière": 1.495}, "formulas'_errors_in_%_of_r²SCAN's_distance": {"ZBL": 11.1, "Kr–C": 5.3, "Molière": 9.3}, "of_the_methods_but_Hartree–Fock": {"spread_in_%_of_r²SCAN's_distance": 1.5, "against_ZBL": "all stop the atoms closer together"}}, {"energy_eV": 100, "distance_Å": {"r²SCAN": 1.133, "LDA": 1.125, "PBE0": 1.132, "ωB97M-V": 1.133, "Hartree–Fock": 1.147, "MP2": 1.13, "CCSD(T)": 1.135, "ZBL": 1.182, "Kr–C": 1.143, "Molière": 1.21}, "formulas'_errors_in_%_of_r²SCAN's_distance": {"ZBL": 4.3, "Kr–C": 0.9, "Molière": 6.8}, "of_the_methods_but_Hartree–Fock": {"spread_in_%_of_r²SCAN's_distance": 0.9, "against_ZBL": "all stop the atoms closer together"}}, {"energy_eV": 300, "distance_Å": {"r²SCAN": 0.905, "LDA": 0.902, "PBE0": 0.905, "ωB97M-V": 0.906, "Hartree–Fock": 0.911, "MP2": 0.905, "CCSD(T)": 0.907, "ZBL": 0.914, "Kr–C": 0.891, "Molière": 0.961}, "formulas'_errors_in_%_of_r²SCAN's_distance": {"ZBL": 0.9, "Kr–C": -1.6, "Molière": 6.2}, "of_the_methods_but_Hartree–Fock": {"spread_in_%_of_r²SCAN's_distance": 0.5, "against_ZBL": "all stop the atoms closer together"}}, {"energy_eV": 1000, "distance_Å": {"r²SCAN": 0.656, "LDA": 0.655, "PBE0": 0.656, "ωB97M-V": 0.656, "Hartree–Fock": 0.658, "MP2": 0.656, "CCSD(T)": 0.657, "ZBL": 0.661, "Kr–C": 0.648, "Molière": 0.705}, "formulas'_errors_in_%_of_r²SCAN's_distance": {"ZBL": 0.7, "Kr–C": -1.3, "Molière": 7.5}, "of_the_methods_but_Hartree–Fock": {"spread_in_%_of_r²SCAN's_distance": 0.3, "against_ZBL": "all stop the atoms closer together"}}, {"energy_eV": 3000, "distance_Å": {"r²SCAN": 0.4681, "LDA": 0.4675, "PBE0": 0.468, "ωB97M-V": 0.4681, "Hartree–Fock": 0.4685, "ZBL": 0.4686, "Kr–C": 0.461, "Molière": 0.4946}, "formulas'_errors_in_%_of_r²SCAN's_distance": {"ZBL": 0.1, "Kr–C": -1.5, "Molière": 5.7}, "of_the_methods_but_Hartree–Fock": {"spread_in_%_of_r²SCAN's_distance": 0.1, "against_ZBL": "all stop the atoms closer together"}}]}, "momentum_transfer_cross_section": {"about": "The classical scattering integral of 1 − cos θ over the impact area, at that energy in the centre-of-mass frame, by our own quadrature. A calculated curve counts only where it's positive, so the pair's attraction is left out. The nuclear stopping is the energy that the moving atom loses to one at rest, integrated over the impact area, and so is that area times half its loss in a head-on collision. It's for the elements' mean masses, and leaves out electronic stopping.", "values": [{"energy_eV": 100, "area_Å²": {"r²SCAN": 4.59, "LDA": 4.52, "PBE0": 4.58, "ωB97M-V": 4.59, "MP2": 4.57, "CCSD(T)": 4.61, "ZBL": 5.1, "Kr–C": 4.73, "Molière": 5.23}, "formulas'_errors_in_%_of_r²SCAN's_area": {"ZBL": 11.1, "Kr–C": 2.9, "Molière": 13.8}, "nuclear_stopping": {"Zr on Nb": {"energy_in_the_laboratory_eV": 198, "eV_Å²": {"r²SCAN": 455.0, "ZBL": 505.0}}, "Nb on Zr": {"energy_in_the_laboratory_eV": 202, "eV_Å²": {"r²SCAN": 463.0, "ZBL": 515.0}}}}, {"energy_eV": 300, "area_Å²": {"r²SCAN": 3.03, "LDA": 3.01, "PBE0": 3.03, "ωB97M-V": 3.03, "MP2": 3.03, "CCSD(T)": 3.04, "ZBL": 3.12, "Kr–C": 2.96, "Molière": 3.4}, "formulas'_errors_in_%_of_r²SCAN's_area": {"ZBL": 2.9, "Kr–C": -2.3, "Molière": 12.0}, "nuclear_stopping": {"Zr on Nb": {"energy_in_the_laboratory_eV": 595, "eV_Å²": {"r²SCAN": 902.0, "ZBL": 928.0}}, "Nb on Zr": {"energy_in_the_laboratory_eV": 606, "eV_Å²": {"r²SCAN": 918.0, "ZBL": 945.0}}}}, {"energy_eV": 1000, "area_Å²": {"r²SCAN": 1.69, "LDA": 1.69, "PBE0": 1.69, "ωB97M-V": 1.69, "MP2": 1.7, "CCSD(T)": 1.7, "ZBL": 1.69, "Kr–C": 1.62, "Molière": 1.92}, "formulas'_errors_in_%_of_r²SCAN's_area": {"ZBL": 0.0, "Kr–C": -4.1, "Molière": 13.4}, "nuclear_stopping": {"Zr on Nb": {"energy_in_the_laboratory_eV": 1982, "eV_Å²": {"r²SCAN": 1680.0, "ZBL": 1680.0}}, "Nb on Zr": {"energy_in_the_laboratory_eV": 2018, "eV_Å²": {"r²SCAN": 1710.0, "ZBL": 1710.0}}}}, {"energy_eV": 3000, "area_Å²": {"r²SCAN": 0.879, "LDA": 0.877, "PBE0": 0.879, "ωB97M-V": 0.879, "ZBL": 0.888, "Kr–C": 0.857, "Molière": 1.01}, "formulas'_errors_in_%_of_r²SCAN's_area": {"ZBL": 0.9, "Kr–C": -2.6, "Molière": 14.6}, "nuclear_stopping": {"Zr on Nb": {"energy_in_the_laboratory_eV": 5946, "eV_Å²": {"r²SCAN": 2610.0, "ZBL": 2640.0}}, "Nb on Zr": {"energy_in_the_laboratory_eV": 6055, "eV_Å²": {"r²SCAN": 2660.0, "ZBL": 2690.0}}}}]}, "electronic_states": {"about": "In r²SCAN. The screening is the energy as a share of the bare nuclei's repulsion. The spin is the excess of electrons with one spin over those with the other, or 2S. Where S² is well over S(S + 1), the determinant mixes several spin states, and its spin needn't be the true ground state's. Other methods' spins are given where their lowest configuration's differs. A dipole is positive if the second atom's end is. The next configuration's energy is over the lowest's, and is given only where one that was run lies within 1 eV. It has to differ in its numbers of σ, π, δ or φ electrons, or of doubly filled orbitals.", "values": [{"distance_Å": 0.3, "screening": 0.127, "electrons": "30 σ, 36 π, 12 δ, 3 φ", "spin": 1, "S²": 0.75, "highest_filled_level_eV": -2.0, "dipole_D": -0.52, "starts_tried": 15}, {"distance_Å": 0.35, "screening": 0.0997, "electrons": "31 σ, 36 π, 12 δ, 2 φ", "spin": 1, "S²": 1.76, "highest_filled_level_eV": -2.83, "dipole_D": 0.53, "spin_in_other_methods": {"LDA": 3, "PBE0": 3, "ωB97M-V": 3, "Hartree–Fock": 3}, "next_configuration_eV": 0.59, "starts_tried": 19}, {"distance_Å": 0.4, "screening": 0.081, "electrons": "32 σ, 36 π, 12 δ, 1 φ", "spin": 1, "S²": 0.75, "highest_filled_level_eV": -2.41, "dipole_D": 1.28, "starts_tried": 17}, {"distance_Å": 0.45, "screening": 0.0647, "electrons": "33 σ, 36 π, 12 δ", "spin": 1, "S²": 0.75, "highest_filled_level_eV": -2.61, "dipole_D": 0.2, "starts_tried": 9}, {"distance_Å": 0.5, "screening": 0.0513, "electrons": "33 σ, 36 π, 12 δ", "spin": 1, "S²": 0.75, "highest_filled_level_eV": -2.9, "dipole_D": 0.22, "starts_tried": 7}, {"distance_Å": 0.6, "screening": 0.0341, "electrons": "33 σ, 36 π, 12 δ", "spin": 1, "S²": 0.75, "highest_filled_level_eV": -3.63, "dipole_D": 0.1, "starts_tried": 5}, {"distance_Å": 0.7, "screening": 0.0239, "electrons": "33 σ, 36 π, 12 δ", "spin": 1, "S²": 0.75, "highest_filled_level_eV": -4.16, "dipole_D": 0.0, "starts_tried": 5}, {"distance_Å": 0.8, "screening": 0.0169, "electrons": "33 σ, 36 π, 12 δ", "spin": 1, "S²": 0.75, "highest_filled_level_eV": -4.46, "dipole_D": -0.11, "starts_tried": 6}, {"distance_Å": 0.9, "screening": 0.0117, "electrons": "33 σ, 36 π, 12 δ", "spin": 1, "S²": 0.76, "highest_filled_level_eV": -5.04, "dipole_D": -0.06, "starts_tried": 7}, {"distance_Å": 1.0, "screening": 0.00807, "electrons": "33 σ, 36 π, 12 δ", "spin": 1, "S²": 0.76, "highest_filled_level_eV": -5.64, "dipole_D": 0.01, "next_configuration_eV": 0.19, "starts_tried": 8}, {"distance_Å": 1.1, "screening": 0.00547, "electrons": "34 σ, 35 π, 12 δ", "spin": 1, "S²": 0.75, "highest_filled_level_eV": -4.85, "dipole_D": 0.06, "next_configuration_eV": 0.79, "starts_tried": 8}, {"distance_Å": 1.2, "screening": 0.00366, "electrons": "34 σ, 36 π, 11 δ", "spin": 1, "S²": 0.75, "highest_filled_level_eV": -4.74, "dipole_D": 0.08, "next_configuration_eV": 0.26, "starts_tried": 27}, {"distance_Å": 1.3, "screening": 0.00238, "electrons": "34 σ, 36 π, 11 δ", "spin": 1, "S²": 0.75, "highest_filled_level_eV": -3.96, "dipole_D": -0.04, "next_configuration_eV": 0.95, "starts_tried": 29}, {"distance_Å": 1.4, "screening": 0.00148, "electrons": "34 σ, 36 π, 11 δ", "spin": 1, "S²": 0.75, "highest_filled_level_eV": -3.24, "dipole_D": -0.2, "starts_tried": 32}, {"distance_Å": 1.5, "screening": 0.000847, "electrons": "34 σ, 36 π, 11 δ", "spin": 1, "S²": 0.75, "highest_filled_level_eV": -2.78, "dipole_D": -0.37, "starts_tried": 32}, {"distance_Å": 1.6, "screening": 0.000418, "electrons": "34 σ, 36 π, 11 δ", "spin": 1, "S²": 0.75, "highest_filled_level_eV": -2.48, "dipole_D": -0.53, "spin_in_other_methods": {"Hartree–Fock": 3}, "next_configuration_eV": 0.46, "starts_tried": 33}, {"distance_Å": 1.8, "screening": -6.53e-05, "electrons": "35 σ, 36 π, 10 δ", "spin": 1, "S²": 1.76, "highest_filled_level_eV": -3.4, "dipole_D": -0.54, "spin_in_other_methods": {"LDA": 3, "PBE0": 3, "ωB97M-V": 3, "CCSD(T)": "3, though it failed on another state, which may be lower"}, "next_configuration_eV": 0.48, "starts_tried": 35}, {"distance_Å": 2.0, "screening": -0.000239, "electrons": "35 σ, 36 π, 10 δ", "spin": 3, "S²": 3.79, "highest_filled_level_eV": -3.6, "dipole_D": -0.71, "spin_in_other_methods": {"MP2": 1}, "next_configuration_eV": 0.42, "starts_tried": 39}]}, "convergence_with_the_basis": [{"distance_Å": 0.45, "r²SCAN_eV": {"double_zeta": 3409.4, "triple_zeta": 3394.5, "quadruple_zeta": 3390.6}, "triple_over_quadruple_in_%": 0.1}, {"distance_Å": 0.9, "r²SCAN_eV": {"double_zeta": 308.6, "triple_zeta": 308.0, "quadruple_zeta": 306.6}, "triple_over_quadruple_in_%": 0.5}, {"distance_Å": 1.4, "r²SCAN_eV": {"double_zeta": 25.02, "triple_zeta": 24.91, "quadruple_zeta": 24.64}, "triple_over_quadruple_in_%": 1.1}, {"distance_Å": 1.6, "r²SCAN_eV": {"double_zeta": 6.272, "triple_zeta": 6.163, "quadruple_zeta": 6.049}, "triple_over_quadruple_in_%": 1.9}], "against_VASP": {"about": "How close VASP's PAW files can come. These are other runs than those above: r²SCAN without spin and with Fermi smearing of 0.3 eV, for the pair and its atoms, so that both codes treat spin and occupations alike. The values are free energies. VASP had its PBE-made files, a cubic box of 11 Å and the stated cutoff. Its error is against PySCF with all electrons, and includes those of its frozen cores, its overlapping spheres, its cutoff and its box, and that of PySCF's basis. The box's reached 3.5% in tests with Cs, at 3 eV. VASP's error is given as a percentage only where the all-electron repulsion is over 3 eV. A null is a run that didn't converge or finish, as VASP's may not where its spheres overlap far.", "values": [{"distance_Å": 1.0, "all_electrons_eV": 187.6, "VASP_eV": {"Zr_sv and Nb_pv at 400 eV": 168.7, "Zr_sv and Nb_sv at 400 eV": 113.9, "Zr_sv_GW and Nb_sv_GW at 900 eV": 189.6}, "error_in_%": {"Zr_sv and Nb_pv at 400 eV": -10.1, "Zr_sv and Nb_sv at 400 eV": -39.3, "Zr_sv_GW and Nb_sv_GW at 900 eV": 1.1}}, {"distance_Å": 1.1, "all_electrons_eV": 114.4, "VASP_eV": {"Zr_sv and Nb_pv at 400 eV": 112.5, "Zr_sv and Nb_sv at 400 eV": 108.0, "Zr_sv_GW and Nb_sv_GW at 900 eV": 117.0}, "error_in_%": {"Zr_sv and Nb_pv at 400 eV": -1.7, "Zr_sv and Nb_sv at 400 eV": -5.6, "Zr_sv_GW and Nb_sv_GW at 900 eV": 2.3}}, {"distance_Å": 1.2, "all_electrons_eV": 69.04, "VASP_eV": {"Zr_sv and Nb_pv at 400 eV": 74.64, "Zr_sv and Nb_sv at 400 eV": 76.11, "Zr_sv_GW and Nb_sv_GW at 900 eV": 70.59}, "error_in_%": {"Zr_sv and Nb_pv at 400 eV": 8.1, "Zr_sv and Nb_sv at 400 eV": 10.2, "Zr_sv_GW and Nb_sv_GW at 900 eV": 2.2}}, {"distance_Å": 1.3, "all_electrons_eV": 40.38, "VASP_eV": {"Zr_sv and Nb_pv at 400 eV": 48.13, "Zr_sv and Nb_sv at 400 eV": 45.11, "Zr_sv_GW and Nb_sv_GW at 900 eV": 41.02}, "error_in_%": {"Zr_sv and Nb_pv at 400 eV": 19.2, "Zr_sv and Nb_sv at 400 eV": 11.7, "Zr_sv_GW and Nb_sv_GW at 900 eV": 1.6}}, {"distance_Å": 1.4, "all_electrons_eV": 22.11, "VASP_eV": {"Zr_sv and Nb_pv at 400 eV": 28.69, "Zr_sv and Nb_sv at 400 eV": 24.22, "Zr_sv_GW and Nb_sv_GW at 900 eV": 22.26}, "error_in_%": {"Zr_sv and Nb_pv at 400 eV": 29.8, "Zr_sv and Nb_sv at 400 eV": 9.6, "Zr_sv_GW and Nb_sv_GW at 900 eV": 0.7}}, {"distance_Å": 1.5, "all_electrons_eV": 10.51, "VASP_eV": {"Zr_sv and Nb_pv at 400 eV": 14.94, "Zr_sv and Nb_sv at 400 eV": 11.18, "Zr_sv_GW and Nb_sv_GW at 900 eV": 10.45}, "error_in_%": {"Zr_sv and Nb_pv at 400 eV": 42.2, "Zr_sv and Nb_sv at 400 eV": 6.4, "Zr_sv_GW and Nb_sv_GW at 900 eV": -0.6}}, {"distance_Å": 1.6, "all_electrons_eV": 3.258, "VASP_eV": {"Zr_sv and Nb_pv at 400 eV": 5.955, "Zr_sv and Nb_sv at 400 eV": 3.38, "Zr_sv_GW and Nb_sv_GW at 900 eV": 3.139}, "error_in_%": {"Zr_sv and Nb_pv at 400 eV": 82.8, "Zr_sv and Nb_sv at 400 eV": 3.7, "Zr_sv_GW and Nb_sv_GW at 900 eV": -3.7}}, {"distance_Å": 1.8, "all_electrons_eV": -3.644, "VASP_eV": {"Zr_sv and Nb_pv at 400 eV": -2.619, "Zr_sv and Nb_sv at 400 eV": -3.64, "Zr_sv_GW and Nb_sv_GW at 900 eV": -3.723}}, {"distance_Å": 2.0, "all_electrons_eV": -5.611, "VASP_eV": {"Zr_sv and Nb_pv at 400 eV": -5.187, "Zr_sv and Nb_sv at 400 eV": -5.589, "Zr_sv_GW and Nb_sv_GW at 900 eV": -5.656}}, {"distance_Å": 2.2, "all_electrons_eV": -5.803, "VASP_eV": {"Zr_sv and Nb_pv at 400 eV": -5.648, "Zr_sv and Nb_sv at 400 eV": -5.797, "Zr_sv_GW and Nb_sv_GW at 900 eV": -5.832}}]}, "notes_on_the_results": {"doubts": ["CCSD(T) gave no result at 0.3 Å, as it or its Hartree–Fock run didn't converge, or its frozen orbitals had no gap above them in the smaller basis.", "At 2 Å a coupled-cluster amplitude is over 0.25, so one determinant describes the pair poorly, and MP2 and CCSD(T) are less sure there.", "At 1.5, 1.6, 1.8, 2 Å MP2 is over 1.5 eV and over 10% from CCSD(T), so its second order isn't enough there."]}, "run_times": ["a free atom's levels in PySCF, in r²SCAN and then Hartree–Fock, to choose its frozen core, 2 runs (1 atoms): 7 to 13 s each on 16 vCPUs (AMD EPYC).", "all-electron runs of a free atom in PySCF: a search of its configurations in r²SCAN, and then LDA, PBE0, ωB97M-V, Hartree–Fock, MP2 and CCSD(T), 2 runs (1 atoms): 170 to 171 s each on 16 vCPUs (AMD EPYC, Intel Xeon).", "all-electron runs of the pair at each distance in PySCF: a search of its configurations in r²SCAN, and then LDA, PBE0, ωB97M-V, Hartree–Fock, MP2 and CCSD(T) (2 atoms): 7,168 s on 32 vCPUs (AMD EPYC).", "a search of the pair's configurations, in all-electron Hartree–Fock in PySCF (2 atoms): 3,851 s on 16 vCPUs (Intel Xeon).", "all-electron runs of a free atom in PySCF, from each high-spin filling of its s and d orbitals: r²SCAN, LDA, PBE0, ωB97M-V, Hartree–Fock, MP2 and CCSD(T), 2 runs (1 atoms): 182 to 260 s each on 16 vCPUs (AMD EPYC).", "all-electron r²SCAN single points without spin in PySCF, of the pair and its atoms (2 atoms): 172 s on 16 vCPUs (AMD EPYC)."]}